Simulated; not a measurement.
{"formula": "Sc4Ni2C5", "space_group": "Pmm2", "property": "optical response and colour of a metal", "method": {"name": "r²SCAN", "program": "dft", "known_error": "In our tests on 21 metals, its reflectance near 633 nm missed the measured one by 4 percentage points in the median, but by 19 to 28 in copper, TiN and AuAl₂, and in an earlier test by 38 in VN."}, "notes": ["The spectrum is that of independent particles, without local fields or spin–orbit coupling. The free electrons' damping isn't calculated, but taken as 0.1 eV. The transitions between bands are smeared by 0.1 eV, and their lifetimes, which would smooth peaks and dips, are left out.", "A reflectance is a flat surface's at normal incidence, and the colour is that of its mirror reflection in daylight. They and ε are means over polarisations. The film is free-standing and has that mean ε, and the sunlight is AM1.5G. The sphere is far smaller than the wavelength, and a value for a range is a mean over photon energy.", "The lowest plasmon is taken as the first energy at which ε₁ rises through zero with an ε₂ under 2, or under 5 if that zero is sharp. The strongest peak of energy loss can lie far higher. Over 8 eV ε₁ often grazes zero, so the plasmon can be many eV wide, and another zero could have counted. Its energy hasn't been tested against measurement."], "structure": {"cell": {"a": 3.336, "b": 10.942, "c": 3.556}, "sites": [["Sc", "1a", 0, 0, 0], ["Sc", "1d", 0.5, 0.5, 0.2257], ["Sc", "2g", 0, 0.3021, 0.7245], ["Ni", "2h", 0.5, 0.1155, 0.5156], ["C", "1b", 0, 0.5, 0.7323], ["C", "2h", 0.5, 0.1694, 0.0147], ["C", "2h", 0.5, 0.2767, 0.2221]], "relaxed_in": "r²SCAN", "starting_structure": "a calculated one, made by putting other elements into a structure from the Materials Project or the Crystallography Open Database and relaxing it with the learned potential PET-OMat"}, "values": {"unscreened_plasma_energy_of_free_electrons_eV": 2.79, "least_unscreened_plasma_energy_over_polarisations_eV": 1.01, "polarisation_of_plasmon_and_onset": "along a", "lowest_plasmon_eV": 11.57, "interband_onset_eV": null, "reflectance_percent": {"450 nm": 38, "550 nm": 46, "633 nm": 47, "650 nm": 47}, "permittivity_at_633_nm": {"ε1": 6.9, "ε2": 18}, "interband_ε2": {"0.5 eV": 18, "0.75 eV": 11, "1 eV": 8.6, "1.25 eV": 11, "1.5 eV": 12, "2 eV": 18, "3 eV": 9.7, "5 eV": 7.5}, "colour_CIELAB": {"L*": 73, "a*": -1, "b*": 7, "C*": 7}, "sunlight_absorbed_by_an_opaque_piece_percent": 55, "daylight_through_a_10_nm_film_percent": 29, "width_of_hyperbolic_range_eV": 0.25, "absorption_of_a_small_sphere_in_water_um2_per_um3": {"400 to 700 nm": 17, "700 to 1350 nm": 5.7}, "mean_interband_ε2_from_800_to_2500_nm": 11}, "ground_state": {"method": "r²SCAN", "program": "dft", "energy_above_hull_meV_per_atom": 0, "magnetic_order": "none"}, "notes_on_the_results": {"notes": ["The free electrons' plasma energy is 2.79 eV (4.4 along a, 1.0 along b and 1.8 along c). The plasmon is given for light polarised along a, where the crystal conducts best. That polarisation's ε₁ first rises through zero at 1.14 eV, but with an ε₂ of 6.8 that is too damped to count as a plasmon. The lowest zero that is sharp, or has little loss, is the plasmon at 11.57 eV.", "Up to 8 eV, the mean ε₂ of the transitions between bands has a local peak of 20 at 1.8 eV. For light polarised along a, the ε₂ of the transitions between bands is already over 1 at 0.3 eV, the lowest energy that is looked at, so no onset is given. A clear window, in which it stays under 1 just above the plasmon, is looked for only where the plasmon lies under 5 eV.", "At 633 nm, by axis, ε is 0.97 + 11i along a, 10 + 26i along b and 9.6 + 16i along c. Depending on the polarisation, it reflects 41% along a, 54% along b and 45% along c, a contrast of 12 points by the unrounded values.", "The absorption of a small sphere of it in water has no strong, clear peak between 0.5 and 5 eV, but rises to 48 μm² per μm³ by 5 eV. The sphere's plasmon needs ε₁ near −3.5 and a small ε₂.", "From 0.72 eV to 0.97 eV the crystal is hyperbolic: ε₁ is negative for one polarisation and positive for another, and in both larger in size than ε₂. The loss matters least at 0.87 eV, where ε is −12 + 7.7i along a, 11 + 14i along b and 15 + 9.1i along c. Its lower end is set by the positive ε₁, and just beyond it ε is 13 + 13i along c. Its upper end is set by the negative ε₁, and just beyond it ε is −6.4 + 6.8i along a."]}, "run_times": {"this_property": ["r²SCAN single point with independent-particle optics (11 atoms, 480 k-points, 240-point k-mesh for the optics, 126 bands, k·p interpolation between the k-points): 1.9 min on 4 vCPUs (AMD EPYC)."]}}